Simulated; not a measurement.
{"formula": "Ba2(O2)F6", "space_group": "P-1", "property": "band gap and magnetic moments under pressure", "method": {"name": "r²SCAN, from cells of slightly less and more volume with the shape and atoms relaxed, at 0 K", "program": "dft", "known_error": "In our tests of r²SCAN on nine mostly stiff crystals without moments, the gap's dE/d ln V was on average 1.0 eV from the measured one and its dE/dP 7 meV per GPa, though a soft crystal's error per GPa can be many times that, and those tests say nothing of a magnet's slopes."}, "notes": ["The remaining notes are on the crystal's structure and ground state.", "Where the moments lie on non-metals, the gap in r²SCAN can be far narrower than a hybrid functional's.", "r²SCAN can choose the wrong magnetic order, or give one to a crystal that really has none."], "values": {"gap_slope_with_pressure_meV_per_GPa": 53.2, "gap_slope_with_log_volume_eV": -1.8, "least_direct_gap_slope_with_log_volume_eV": -1.8, "log_moment_slope_with_log_volume": 0.35, "hydrostatic_bulk_modulus_GPa": 33.9}, "structure": {"cell": {"a": 4.629, "b": 5.066, "c": 8.08, "alpha": 72.51, "beta": 73.48, "gamma": 89.37}, "sites": [["Ba", "2i", 0.1741, 0.1384, 0.1512], ["O", "2i", 0.4969, 0.5117, 0.5693], ["F", "2i", 0.0119, 0.1971, 0.489], ["F", "2i", 0.2345, 0.6777, 0.0337], ["F", "2i", 0.3559, 0.1521, 0.7829]], "relaxed_in": "r²SCAN", "starting_structure": "a calculated one from the Alexandria database"}, "ground_state": {"method": "r²SCAN", "program": "dft", "energy_above_hull_meV_per_atom": 71, "band_gap_eV": 1.36, "magnetic_order": "antiferromagnetic"}, "notes_on_the_results": {"notes": ["With 2% less and more volume (steps of 0.02 in ln V), and the shape and atoms relaxed, in the same magnetic order, the pressure changes by +0.69 and −0.67 GPa, which is a bulk modulus of 33.9 GPa. Each 1% of volume changes a by 0.22%, b by 0.77% and c by 0.28%, and the angles too.", "The r²SCAN gap changes by +33 meV when squeezed and by −39 meV when stretched, so dE/d ln V is −1.80 eV and dE/dP is 53.2 meV per GPa.", "The gap stays direct, so the least direct gap has nearly the same slope.", "The integral of the spin density's size, which is 0.24 μB per atom, changes by −0.64% when squeezed and by +0.75% when stretched, so d ln m/d ln V is 0.35.", "The remaining notes are on the crystal's structure and ground state.", "The crystal's relaxation began in space group C2/m with 10 atoms in the primitive cell, and didn't keep that symmetry."]}, "run_times": {"this_property": ["r²SCAN relaxation in a fixed cell, 9 runs (20 atoms, 120 k-points, spin-polarised): from 31 s (3 steps) to 51 s (6 steps) on 16 vCPUs (AMD EPYC), summing to 6.0 min.", "r²SCAN single point with band energies, 3 runs (20 atoms, 120 k-points, bands at 84 k-points, spin-polarised): 32 to 41 s each on 16 vCPUs (AMD EPYC), summing to 1.8 min.", "Together these used 2.1 vCPU-hours."]}}